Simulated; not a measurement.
{"formula": "Mg2TeSe", "space_group": "R3m", "property": "dielectric response", "method": {"name": "r²SCAN perturbation theory for the field, and r²SCAN+rVV10 finite displacements for the vibrations, at 0 K", "program": "dft", "known_error": "In our tests against measurements, in r²SCAN, electronic permittivities of main-group and closed-shell compounds were typically 4% too high (65 crystals), and static ones under 20 were 4% off (85, mostly measured at room temperature)."}, "notes": ["The indices and the reflectance, at normal incidence, hold well below the gap and above the vibrations, and the polarisability is by Clausius and Mossotti's relation. A single permittivity is a mean over directions, and the single index and the reflectance follow from the mean electronic permittivity. The principal indices are listed lowest first, and the birefringence is their spread.", "Tensors have x along a and y in the plane of a and b, and a Born tensor is that of the atom at its site's listed position, with a row for each direction of the field. An element's sites are numbered in the structure's order.", "The listed frequencies are harmonic, at Γ and transverse, with each degenerate set given once. Stability away from Γ wasn't calculated.", "The static permittivity is for a cell that keeps its shape, so it leaves out any part from a piezoelectric strain.", "The values leave out spin–orbit coupling.", "The remaining notes are on the crystal's structure and ground state.", "The gap in r²SCAN+rVV10 is typically 20 to 30% too narrow, by our tests.", "With spin–orbit coupling a gap in r²SCAN+rVV10 is usually too narrow, so it needn't be nearer the real one than the gap without."], "caution": "The crystal's structure or ground state is in some doubt; see the notes after the results.", "structure": {"cell": {"a": 4.368, "c": 21.47}, "sites": [["Mg", "3a", 0, 0, 0], ["Mg", "3a", 0, 0, 0.4874], ["Te", "3a", 0, 0, 0.617], ["Se", "3a", 0, 0, 0.1196]], "relaxed_in": "r²SCAN+rVV10", "starting_structure": "a calculated one from the Materials Project"}, "values": {"static_permittivity": 7.08, "electronic_permittivity": 4.67, "ionic_permittivity": 2.41, "refractive_index": 2.16, "principal_refractive_indices": [2.158, 2.163, 2.163], "birefringence": 0.005, "reflectance_below_the_gap": 0.135, "electronic_polarisability_Å3_per_formula_unit": 15.5, "static_permittivity_tensor": [[7.1, 0, 0], [0, 7.1, 0], [0, 0, 7.05]], "electronic_permittivity_tensor": [[4.68, 0, 0], [0, 4.68, 0], [0, 0, 4.66]], "born_charges_e": [{"site": "Mg1", "mean": 1.83, "tensor": [[1.83, 0, 0], [0, 1.83, 0], [0, 0, 1.82]]}, {"site": "Mg2", "mean": 1.98, "tensor": [[1.95, 0, 0], [0, 1.95, 0], [0, 0, 2.02]]}, {"site": "Te", "mean": -1.81, "tensor": [[-1.8, 0, 0], [0, -1.8, 0], [0, 0, -1.83]]}, {"site": "Se", "mean": -1.99, "tensor": [[-1.98, 0, 0], [0, -1.98, 0], [0, 0, -2.01]]}], "infrared_active_frequencies_cm-1": [48, 145, 245, 251, 259, 304], "permittivity_that_each_adds": [0.0, 0.0, 0.75, 0.7, 0.86, 0.1], "other_optical_frequencies_cm-1": [], "highest_polar_longitudinal_frequency_cm-1": 329}, "ground_state": {"method": "r²SCAN+rVV10", "program": "dft", "energy_above_hull_meV_per_atom": 38, "magnetic_order": "none"}, "notes_on_the_results": {"notes": ["Of the 2.41 that the ions add to the mean permittivity, 0.86 comes from the vibration at 259 cm⁻¹ (kinetic energy 85% Mg and 15% Te), 0.75 from that at 245 cm⁻¹ (76% Mg and 24% Se) and 0.70 from that at 251 cm⁻¹ (85% Mg). The polar vibrations' mean frequency, weighted by what each adds and taken over inverse squares, is 253 cm⁻¹. That leaves out those under 245 cm⁻¹, which together add only 0.01.", "The lowest optical vibration's kinetic energy is 45% Se, 35% Te and 20% Mg, and the highest one's 93% Mg.", "The remaining notes are on the crystal's structure and ground state.", "Another structure of this formula, one from Alexandria in space group I-42d, lies 16 meV per atom below the crystal."]}, "run_times": {"this_property": ["r²SCAN+rVV10 finite-difference Γ-point phonons with their ground state (4 atoms, 108 k-points): 34 s on 4 vCPUs (AMD EPYC).", "r²SCAN DFPT permittivity and Born charges with their ground state (4 atoms, 108 k-points, further k-points of its own for the field's response): 17 s on 4 vCPUs (AMD EPYC 9R45).", "Together these used 3.4 vCPU-minutes."]}}